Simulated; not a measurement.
{"material": "amorphous B₆₅Ca₃₅ oxide", "family": "silicate glasses and oxynitrides", "design": {"base": "B", "second": "Ca", "second_percent": 35, "third": null, "third_percent": 0, "fourth": null, "fourth_percent": 0, "nitrogen": 0}, "nominal_atomic_percent": {"B": 27.96, "Ca": 15.05, "O": 56.99}, "method": "One cell of this glass, which learned potentials quenched from the melt and DFT then relaxed. One cell's values scatter about the glass's. Springs kept the hot anions from pairing. So fast a quench leaves more disorder than a real glass has, and the composition may really crystallise or unmix. VASP then calculated the cells in r²SCAN+rVV10 at one k-point, without spin. A cell counts as relaxed if no force is over 0.15 eV/Å. A learned potential proposes how the ions follow a strain or a field, and directions in which it slides are pinned. That can leave one cell's modulus a fifth too high. The moduli are Voigt's averages, an upper bound. Neighbours are counted within 1.32 times the cation's usual distance to its three nearest anions, and their means are over the cations. The mean bond length averages each kind of bond's median. The formation energy is from the elements' crystals and molecules, whose runs had their own cutoff and k-meshes, with no correction. The electrons' responses are plain r²SCAN's. The spectrum is of independent electrons on a finer mesh, with the empty bands raised by HSE06's shift. Tauc's line is fitted where α is 30,000 to 200,000 per cm, and no gap is given where it ends well below the cells' lowest transitions. The index is at 633 nm, from ε∞ in a finite field, with that spectrum's dispersion.", "check_against_measurements": {"summary": "Against measurements on dense films and bulk glasses of oxides and oxynitrides, this method's mean error, and its root-mean-square error in a change, were: density 1% low and 5% (45 cases); Young's modulus 18% low and 21% (29 cases); index 1% high and 3% (34 cases); dielectric constant κ 3% low and 37% (76 cases); Tauc gap 13% low and 23% (31 cases, and 1 with no value). Over amorphous materials of all sorts, they were 1% high and 2% for 50 bond lengths, and 1% high and 13% for 53 coordination numbers. No formation energy or thermal conductivity was compared.", "properties": {"density": {"bar": "met", "least_change_taken_as_resolved": "12%"}, "Young's modulus": {"bar": "missed, with an error in a change of 21% (23% among films), against a bar of 11% and 64% for predicting no change", "least_change_taken_as_resolved": "26%"}, "refractive index": {"bar": "missed, with an error in a change of 4.1% among films, against a bar of 3.5% and 19% for predicting no change", "least_change_taken_as_resolved": "7%"}, "dielectric constant κ": {"bar": "missed, with an error in a change of 37% (45% among films), against a bar of 15% and 90% for predicting no change", "least_change_taken_as_resolved": "57%"}, "Tauc gap": {"bar": "missed, with an error in a change of 23%, against a bar of 9% and 39% for predicting no change", "least_change_taken_as_resolved": "26%"}, "mean bond length": {"bar": "missed, with an error in a change of 2.7% among films, against a bar of 2% and 22% for predicting no change", "least_change_taken_as_resolved": "4%"}, "mean coordination number": {"bar": "missed, with an error in a change of 13% (15% among films), against a bar of 10% and 69% for predicting no change", "least_change_taken_as_resolved": "17%"}}}, "atoms_in_the_cell": {"B": 28, "Ca": 15, "O": 57}, "density_g_per_cm3": 2.608, "youngs_modulus_gpa": 64.658, "mean_coordination": 4.512, "mean_bond_length_angstrom": 1.941, "formation_energy_ev_per_atom": -2.88, "static_dielectric_constant": 7.692, "refractive_index": 1.629, "tauc_gap_ev": 6.935, "bulk_modulus_gpa": 64.238, "shear_modulus_gpa": 24.266, "electronic_dielectric_constant": 2.613, "hse06_gap_between_levels_at_gamma_ev": 6.082, "failures": [], "structure_from_the_learned_potential": {"cubic_cell_side_angstrom": 10.499, "positions_angstrom": {"B": [[2.139, 2.252, 9.346], [6.093, 4.561, 10.279], [4.626, 8.29, 8.16], [9.428, 9.085, 0.37], [0.516, 8.51, 2.28], [2.683, 0.272, 6.415], [4.877, 7.768, 5.638], [6.623, 1.65, 7.629], [4.144, 6.037, 7.572], [10.468, 3.233, 4.01], [3.882, 9.681, 4.512], [2.479, 0.255, 2.57], [8.411, 1.733, 4.205], [10.013, 3.708, 6.438], [7.062, 6.984, 4.422], [3.997, 4.168, 3.807], [3.355, 1.492, 0.654], [4.97, 8.34, 0.067], [4.995, 10.4, 6.558], [7.074, 1.699, 1.011], [5.534, 3.925, 7.86], [9.381, 5.909, 7.227], [9.291, 8.374, 7.201], [2.619, 7.711, 1.029], [10.406, 4.592, 2.04], [3.053, 5.905, 5.334], [2.393, 7.347, 8.581], [4.893, 3.343, 1.449]], "Ca": [[7.203, 6.869, 9.153], [7.562, 4.086, 2.647], [10.445, 1.499, 1.242], [7.449, 9.454, 5.656], [10.452, 6.366, 4.536], [5.169, 1.606, 3.564], [1.851, 9.769, 9.771], [8.744, 3.67, 9.528], [1.734, 5.21, 10.069], [7.347, 10.083, 9.384], [2.467, 3.254, 6.513], [10.094, 0.951, 7.957], [8.01, 7.26, 1.911], [0.43, 10.125, 4.874], [4.676, 6.642, 2.512]], "O": [[6.169, 2.633, 1.629], [7.127, 5.102, 0.454], [9.46, 4.957, 6.162], [1.3, 7.465, 9.325], [3.848, 0.544, 7.084], [9.824, 7.137, 6.772], [6.24, 0.379, 7.171], [3.922, 6.702, 6.161], [9.442, 2.516, 3.453], [8.452, 8.27, 10.444], [2.711, 9.861, 5.371], [2.876, 6.087, 8.252], [4.313, 8.293, 4.427], [3.682, 5.482, 4.173], [4.998, 8.845, 6.818], [6.232, 7.324, 5.49], [6.68, 0.457, 0.797], [1.861, 5.518, 5.69], [3.178, 8.45, 8.276], [2.2, 3.43, 8.741], [3.711, 3.094, 4.525], [3.36, 1.644, 9.802], [8.958, 5.64, 8.442], [9.923, 10.133, 10.179], [8.229, 7.676, 4.294], [1.006, 1.558, 9.657], [10.022, 3.15, 7.618], [6.34, 4.421, 8.886], [1.539, 8.528, 1.342], [3.842, 2.362, 1.563], [5.08, 6.895, 8.193], [5.071, 10.438, 5.105], [5.854, 7.685, 0.814], [9.494, 5.534, 2.391], [5.322, 8.908, 9.312], [2.64, 0.443, 1.163], [0.224, 3.121, 5.359], [4.537, 4.666, 7.313], [6.688, 6.101, 3.455], [4.782, 4.212, 2.646], [2.736, 6.421, 1.291], [3.63, 8.486, 0.429], [9.945, 9.485, 6.823], [0.134, 4.051, 0.828], [8.035, 8.451, 7.709], [0.675, 8.209, 3.558], [1.29, 0.61, 3.04], [0.644, 4.1, 3.205], [7.753, 1.696, 8.356], [4.889, 4.129, 0.247], [3.618, 10.269, 3.192], [9.779, 8.895, 1.754], [7.219, 2.335, 4.188], [8.792, 0.567, 4.728], [8.32, 2.249, 0.813], [5.773, 2.698, 7.327], [1.55, 0.942, 6.695]]}}, "structure_relaxed_by_dft": {"cubic_cell_side_angstrom": 10.496, "positions_angstrom": {"B": [[2.206, 2.219, 9.327], [6.062, 4.585, 10.271], [4.61, 8.298, 8.171], [9.413, 9.107, 0.369], [0.497, 8.536, 2.296], [2.684, 0.272, 6.422], [4.874, 7.764, 5.643], [6.635, 1.66, 7.606], [4.13, 6.039, 7.574], [10.476, 3.229, 4.007], [3.881, 9.674, 4.508], [2.474, 0.253, 2.565], [8.411, 1.731, 4.163], [10.028, 3.707, 6.443], [7.063, 6.976, 4.422], [4.008, 4.141, 3.823], [3.388, 1.462, 0.643], [4.959, 8.347, 0.091], [5.005, 10.4, 6.551], [7.067, 1.702, 0.995], [5.525, 3.923, 7.84], [9.364, 5.91, 7.216], [9.276, 8.38, 7.212], [2.591, 7.709, 1.061], [10.426, 4.597, 2.04], [3.049, 5.896, 5.347], [2.37, 7.335, 8.595], [4.881, 3.358, 1.439]], "Ca": [[7.183, 6.886, 9.156], [7.554, 4.095, 2.636], [10.453, 1.52, 1.222], [7.467, 9.46, 5.648], [10.457, 6.377, 4.536], [5.182, 1.579, 3.514], [1.855, 9.754, 9.783], [8.719, 3.68, 9.513], [1.824, 5.147, 10.093], [7.319, 10.108, 9.384], [2.488, 3.226, 6.497], [10.109, 0.966, 7.979], [8.014, 7.264, 1.907], [0.433, 10.141, 4.882], [4.664, 6.612, 2.516]], "O": [[6.17, 2.671, 1.573], [7.108, 5.121, 0.445], [9.467, 4.954, 6.15], [1.298, 7.445, 9.372], [3.857, 0.559, 7.077], [9.823, 7.144, 6.782], [6.255, 0.382, 7.159], [3.905, 6.713, 6.175], [9.443, 2.531, 3.429], [8.427, 8.297, 10.439], [2.71, 9.862, 5.37], [2.862, 6.077, 8.259], [4.302, 8.282, 4.426], [3.706, 5.453, 4.209], [4.99, 8.849, 6.823], [6.225, 7.316, 5.491], [6.646, 0.452, 0.829], [1.857, 5.496, 5.701], [3.156, 8.449, 8.285], [2.288, 3.398, 8.724], [3.723, 3.05, 4.522], [3.429, 1.588, 9.785], [8.898, 5.638, 8.416], [9.919, 10.153, 10.171], [8.235, 7.672, 4.303], [1.065, 1.544, 9.657], [10.054, 3.169, 7.637], [6.313, 4.398, 8.888], [1.525, 8.543, 1.363], [3.835, 2.363, 1.55], [5.064, 6.898, 8.211], [5.076, 10.433, 5.092], [5.845, 7.693, 0.84], [9.498, 5.534, 2.379], [5.31, 8.917, 9.327], [2.652, 0.43, 1.16], [0.213, 3.091, 5.36], [4.533, 4.672, 7.293], [6.691, 6.097, 3.444], [4.784, 4.199, 2.655], [2.695, 6.416, 1.338], [3.614, 8.464, 0.446], [9.91, 9.506, 6.82], [0.17, 4.036, 0.835], [8.011, 8.448, 7.709], [0.655, 8.233, 3.578], [1.281, 0.62, 3.028], [0.656, 4.115, 3.222], [7.761, 1.71, 8.346], [4.843, 4.186, 0.254], [3.613, 10.262, 3.187], [9.76, 8.915, 1.757], [7.212, 2.324, 4.142], [8.795, 0.562, 4.682], [8.32, 2.232, 0.781], [5.785, 2.706, 7.286], [1.547, 0.935, 6.714]]}}, "run_times": ["melt and quench on the learned potential PET-MAD-S 1.6 (with VASP's single points, to correct its pressure), 6 runs (100 atoms): 5,615 to 8,321 s each on 4 vCPUs (AMD EPYC).", "r²SCAN+rVV10 relaxation in VASP, 6 runs (100 atoms): 204 to 2,622 s each on 16 vCPUs (AMD EPYC, Intel Xeon).", "r²SCAN response to a field in VASP, 4 runs (100 atoms): 659 to 1,983 s each on 16 vCPUs (AMD EPYC).", "r²SCAN+rVV10 force constants in VASP, 4 runs (100 atoms): 418 to 787 s each on 16 vCPUs (AMD EPYC, Intel Xeon).", "r²SCAN+rVV10 elastic constants in VASP, 6 runs (100 atoms): 694 to 1,130 s each on 16 vCPUs (AMD EPYC, Intel Xeon).", "HSE06 levels in VASP, 4 runs (100 atoms): 173 to 349 s each on 16 vCPUs (AMD EPYC, Intel Xeon).", "r²SCAN optical spectrum in VASP, 4 runs (100 atoms): 239 to 1,322 s each on 16 vCPUs (AMD EPYC, Intel Xeon)."]}